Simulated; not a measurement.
{"formula": "Np2Pt2In", "space_group": "P4/mbm", "property": "relaxed structure and formation energy", "method": {"name": "r²SCAN", "program": "dft", "known_error": "On compounds of Pa to Cm in our tests, with or without rVV10, it missed over 50 measured formation enthalpies by 0.07 to 0.08 eV per atom and 147 volumes by 2.2% on average."}, "notes": ["A learned potential took the relaxation's first steps, and DFT finished it. No distortion of lower symmetry was looked for, except any that an order of spins or orbitals brings, so the crystal may be unstable against one.", "The values with spin–orbit coupling rest on a further run, with no atom moved and the spins started along c. All the others leave it out. With Pa to Cm we haven't tested the coupling's effect on the formation energy, which can differ much between functionals.", "The hull is built from a list of measured and predicted phases of these elements, in the same method. Most of those were relaxed by a learned potential and then loosely by DFT, which in a few left the potential's cell as it was.", "In our tests the cohesive energies of 22 transition metals missed by 0.4 eV per atom on average, and a compound carries its elements' errors in proportion.", "In our tests the cohesive energies of Th to Cm missed by up to 1 eV per atom.", "The states at the Fermi level are averaged over about 0.1 eV.", "The formation energy is relative to α-Np, fcc Pt and tetragonal In.", "Our list of phases has no other structure of this formula, so none was compared.", "A partly filled 5f shell has several states in r²SCAN, and a calculation can end in one that is up to 0.1 eV per atom above the lowest, with another gap and another ranking of the magnetic orders. In our tests, r²SCAN's volumes for metals with moments on uranium, plutonium or americium ran from 6% too small to 15% too large.", "The moments on neptunium are the spins alone, without the orbital moment, which opposes the spin and is usually as large or larger. The real moments on neptunium, and their order, may be quite different, and in many such metals they vanish.", "Neptunium has no stable isotope, so this crystal is radioactive.", "DFT can miss strong correlation in the 5f bands of neptunium, so the real states at the Fermi level may be quite different.", "r²SCAN can give a metal moments that are too large, or that the real one lacks, and can choose the wrong order."], "caution": "Some of these results are doubtful; see the notes after them.", "values": {"formation_energy_eV_per_atom": -0.975, "energy_above_hull_meV_per_atom": 7, "cohesive_energy_eV_per_atom": 5.47, "band_gap_eV": 0.0, "states_at_fermi_level_per_eV_per_atom": 0.69, "unenhanced_sommerfeld_coefficient_mJ_per_K2_per_mol_of_atoms": 1.62, "density_g_per_cm3": 14.16, "volume_Å3_per_atom": 22.97, "magnetic_order": "antiferromagnetic", "kind_of_order_is_decided_in_this_method": true, "net_moment_μB_per_formula_unit": 0.0, "formation_energy_with_spin_orbit_eV_per_atom": -0.911, "band_gap_with_spin_orbit_eV": 0.0, "states_at_fermi_level_with_spin_orbit_per_eV_per_atom": 0.78, "dimensions_of_bonding": 3, "is_polar": false, "nearest_neighbours_Å": {"Np–Pt": 2.89, "Pt–In": 3.03}, "neighbours": {"Np": "6 Pt (2 at 2.89 and 4 at 3.04 Å) and 4 In at 3.46 Å", "Pt": "6 Np (2 at 2.89 and 4 at 3.04 Å), 1 Pt at 2.91 Å and 2 In at 3.03 Å", "In": "4 Pt at 3.03 Å and 8 Np at 3.46 Å"}, "shortest_distances_of_other_pairs_Å": {"Np–Np": 3.73, "In–In": 3.81}, "lowest_mixture_of_other_formulas": [{"formula": "NpPtIn", "space_group": "P-62m", "share_of_atoms": 0.6, "formation_energy_eV_per_atom": -0.922, "structure_is_by_analogy": true}, {"formula": "NpPt", "space_group": "Pnma", "share_of_atoms": 0.4, "formation_energy_eV_per_atom": -1.07}], "energy_above_that_mixture_meV_per_atom": 7}, "structure": {"cell": {"a": 7.764, "c": 3.811}, "sites": [["Np", "4g", 0.1699, 0.6699, 0], ["Pt", "4h", 0.3676, 0.8676, 0.5], ["In", "2b", 0, 0, 0.5]], "relaxed_in": "r²SCAN", "before_relaxation": {"source": "a calculated one from the Materials Project", "space_group": "P4/mbm", "cell": {"a": 7.775, "c": 3.757}, "sites": [["Np", "4g", 0.1724, 0.6724, 0], ["Pt", "4h", 0.3702, 0.8702, 0.5], ["In", "2b", 0, 0, 0.5]]}}, "notes_on_the_results": {"notes": ["The relaxed crystal is itself among the listed phases, one from the Materials Project, and the Materials Project or the COD lists a sample in its space group.", "In its magnetic order, a distortion shifts atoms by up to 0.07 Å, which is averaged out in the structure that is given."]}, "run_times": {"relaxation_and_ground_state": ["r²SCAN single point, 5 runs (10 atoms, spin-polarised): from 47 s (54 k-points) to 3.4 min (192 k-points, light settings) on 4 vCPUs (AMD EPYC), summing to 8.9 min.", "r²SCAN single point, 10 runs (spin-polarised): from 29 s (20 atoms, 96 k-points, light settings) to 3.6 min (20 atoms, 224 k-points) on 16 vCPUs (AMD EPYC), summing to 12 min.", "r²SCAN relaxation, 2 runs (spin-polarised): 83 s (10 atoms, 160 k-points, 6 steps) and 7.2 min (20 atoms, 80 k-points, 7 steps) on 16 vCPUs (AMD EPYC).", "r²SCAN single point with band energies (20 atoms, 224 k-points, bands at 92 k-points, spin-polarised): 6.3 min on 16 vCPUs (AMD EPYC).", "r²SCAN single point with density of states (20 atoms, 72 k-points, 576-point k-mesh for the density of states, spin-polarised): 3.2 min on 16 vCPUs (AMD EPYC).", "r²SCAN+SOC single point with density of states (20 atoms, 72 k-points, 576-point k-mesh for the density of states): 28 min on 16 vCPUs (AMD EPYC).", "Together these used 16 vCPU-hours."]}}